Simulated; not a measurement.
{"formula": "Li3GaN2", "space_group": "Ia-3", "property": "large polarons", "method": {"name": "r²SCAN, by Fröhlich's model and Feynman's solution of it, from the band masses, the Born charges and the vibrations at Γ", "program": "dft", "known_error": "In our tests on six simple semiconductors and halides, the electrons' coupling lay within 20% of the value that follows from measurements in five (listed by Devreese, arXiv:cond-mat/0004497) and was half of it in CuCl (whose measured phonon we took from memory), and holes, edges of d or f bands and compounds of Pb, Bi or Po weren't tested."}, "notes": ["Masses are in electron masses, at the polar phonons' energy from each band edge, and α is the Fröhlich coupling. The model leaves out short-range forces, which can trap a carrier whatever its α.", "The remaining notes are on the crystal's structure and ground state.", "The gap in r²SCAN is typically 20 to 30% too narrow, by our tests."], "values": {"electron_frohlich_coupling": 0.902, "electron_polaron_binding_meV": 76, "electron_polaron_mass_m_e": 0.42, "hole_frohlich_coupling": 1.74, "hole_polaron_binding_meV": 148, "hole_polaron_mass_m_e": 1.9, "mean_longitudinal_polar_phonon_meV": 83}, "structure": {"cell": {"a": 9.559}, "sites": [["Li", "48e", 0.1147, 0.1464, 0.3776], ["Ga", "16c", 0.118, 0.118, 0.118], ["N", "8a", 0, 0, 0], ["N", "24d", 0.2274, 0, 0.25]], "relaxed_in": "r²SCAN", "starting_structure": "a measured one from the Crystallography Open Database"}, "ground_state": {"method": "r²SCAN", "program": "dft", "energy_above_hull_meV_per_atom": 0, "magnetic_order": "none"}, "notes_on_the_results": {"notes": ["ε∞ is 4.75 and ε₀ is 10.7, and 1/ε∞ − 1/ε₀, as a mean over directions, is 0.118. The longitudinal polar modes that screen most lie between 66 and 95 meV.", "Electrons, at Γ: the conductivity mass is 0.35, and α uses ⟨√m⟩² = 0.35. Summed over the polar modes, α is 0.90, and with a mean phonon of 83 meV the length √(ħ/2mω) is 11.4 Å. The polaron is bound by 75.5 meV, and its mass is 0.42.", "Holes, at Γ: the conductivity mass is 1.4, and α uses ⟨√m⟩² = 1.3, over 3 bands. Summed over the polar modes, α is 1.74, and with a mean phonon of 83 meV the length √(ħ/2mω) is 5.9 Å. That is only a few atomic spacings, so the model's values are rough. The polaron is bound by 148 meV, and its mass is 1.9. The bands' mixing, which is left out, would make the polaron heavier. By direction and band, the masses run from about 0.31 to 5.5 or more, so one mass stands for them only roughly."]}, "run_times": {"this_property": ["r²SCAN DFPT Γ-point phonons, permittivity and Born charges with their ground state (48 atoms, 3×3×3 k-mesh, further k-points of its own for the field's response): 69 s on 16 vCPUs (AMD EPYC).", "r²SCAN single point with band energies (48 atoms, 3×3×3 k-mesh, bands at 56 k-points): 17 s on 16 vCPUs (AMD EPYC).", "Together these used 23 vCPU-minutes."]}}